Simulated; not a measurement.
{"formula": "Pd16S7", "space_group": "I-43m", "property": "relaxed structure and formation energy", "method": {"name": "r²SCAN", "program": "dft", "known_error": "On compounds other than oxides and halides in our tests, it missed measured formation enthalpies by 0.06 eV per atom and volumes by 1.6% on average. Its competing phases and elements may have used one too. Put on one zero, their energies agreed within 0.13 meV per atom in nine of ten, but about one magnetic run in fifty ended in another state."}, "notes": ["A learned potential took the relaxation's first steps, and DFT finished it. No distortion of lower symmetry was looked for, except any that an order of spins or orbitals brings, so the crystal may be unstable against one.", "The hull is built from a list of measured and predicted phases of these elements, in the same method. Most of those were relaxed by a learned potential and then loosely by DFT, which in a few left the potential's cell as it was.", "In our tests the cohesive energies of 22 transition metals missed by 0.4 eV per atom on average, and a compound carries its elements' errors in proportion.", "The states at the Fermi level are averaged over about 0.1 eV.", "A label such as Pd1 counts that element's sites, in the structure's order.", "Our list of phases has no other structure of this formula, so none was compared."], "values": {"formation_energy_eV_per_atom": -0.315, "energy_above_hull_meV_per_atom": 0, "cohesive_energy_eV_per_atom": 4.07, "band_gap_eV": 0.0, "states_at_fermi_level_per_eV_per_atom": 0.68, "unenhanced_sommerfeld_coefficient_mJ_per_K2_per_mol_of_atoms": 1.59, "density_g_per_cm3": 8.82, "volume_Å3_per_atom": 15.78, "magnetic_order": "none", "dimensions_of_bonding": 3, "is_polar": false, "nearest_neighbours_Å": {"Pd–S": 2.27}, "neighbours": {"Pd1": "3 S at 2.50 Å and 6 Pd (3 at 2.79 and 3 at 2.95 Å)", "Pd2": "2 S at 2.27 and 2.32 Å (178° apart) and 5 Pd (1 at 2.79 and 4 at 2.80 Å)", "S1": "4 Pd at 2.27 Å", "S2": "6 Pd (3 at 2.32 and 3 at 2.50 Å) [SPd₆ trigonal prism]"}, "lowest_mixture_of_other_formulas": [{"formula": "Pd3S", "space_group": "Cmcm", "share_of_atoms": 0.783, "formation_energy_eV_per_atom": -0.27, "structure_is_from": "the Materials Project"}, {"formula": "PdS", "space_group": "P4_2/m", "share_of_atoms": 0.217, "formation_energy_eV_per_atom": -0.467, "structure_is_from": "the Materials Project"}], "energy_above_that_mixture_meV_per_atom": -3}, "measured": ["Measured at an unlisted temperature: a = 8.930 Å (Matković et al., Journal of the Less Common Metals, 1976; COD 9009819). The relaxed volume is 1.9% larger. In the measured cell, the relaxed fractional coordinates put every atom within 0.05 Å of its measured place.", "The measured enthalpy of formation is −0.261 ± 0.016 eV per atom, at 298 K, by high-temperature mixing calorimetry, taken here to be of the form with space group I-43m (quoted by Hu et al., CALPHAD: Computer Coupling of Phase Diagrams and Thermochemistry, 2010).", "A measured enthalpy of formation is usually for about 298 K, and from the elements in their standard states. It includes zero-point motion and the heat that the compound and its elements take up from 0 K, which a calculated formation energy leaves out.", "Measured: band gap 0 eV (cubic, a metal, no gap).", "Measured: formation enthalpy -579 kJ/mol (give or take 0.016, at 298 K, by high-temperature mixing calorimetry).", "Measured: volume 15.48 Å³/atom (diffraction)."], "structure": {"cell": {"a": 8.986}, "sites": [["Pd", "8c", 0.1159, 0.1159, 0.1159], ["Pd", "24g", 0.1692, 0.1692, 0.4175], ["S", "6b", 0, 0.5, 0.5], ["S", "8c", 0.3438, 0.3438, 0.3438]], "relaxed_in": "r²SCAN", "before_relaxation": {"source": "a measured one from the Crystallography Open Database", "space_group": "I-43m", "cell": {"a": 8.93}, "sites": [["Pd", "8c", 0.1171, 0.1171, 0.1171], ["Pd", "24g", 0.1698, 0.1698, 0.4149], ["S", "6b", 0, 0.5, 0.5], ["S", "8c", 0.347, 0.347, 0.347]]}}, "notes_on_the_results": {"notes": ["Through its 3 S, Pd1 shares edges with 3 Pd, and corners with 9 Pd (Pd–S–Pd 85 to 136°). Through its 2 S, Pd2 shares corners with 8 Pd (Pd–S–Pd 85 to 142°).", "The formation energy is relative to fcc Pd (ferromagnetic in r²SCAN, unlike the real metal; the moments lower that metal by about 10 meV per Pd atom) and orthorhombic S₈.", "The relaxed crystal is itself among the listed phases, one from the Materials Project, and the Materials Project or the COD lists a sample in its space group.", "No lower state came from starting with parallel or opposed spins."]}, "run_times": {"relaxation_and_ground_state": ["r²SCAN single point, 7 runs (23 atoms): from 20 s (5×5×5 k-mesh, light settings) to 43 s (5×5×5 k-mesh, spin-polarised, light settings) on 4 vCPUs (AMD EPYC), summing to 3.2 min.", "r²SCAN single point, 5 runs: from 12 s (23 atoms, 7×7×7 k-mesh) to 82 s (46 atoms, 64 k-points, spin-polarised, light settings) on 16 vCPUs (AMD EPYC), summing to 3.5 min.", "r²SCAN relaxation (23 atoms, 5×5×5 k-mesh, 5 steps): 14 s on 16 vCPUs (AMD EPYC).", "r²SCAN single point with band energies (23 atoms, 5×5×5 k-mesh, bands at 47 k-points): 23 s on 16 vCPUs (AMD EPYC).", "Together these used 78 vCPU-minutes."]}}